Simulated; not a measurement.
{"formula": "SrAg2Zn2", "space_group": "P4/nmm", "property": "optical response and colour of a metal", "method": {"name": "r²SCAN", "program": "dft", "known_error": "In our tests on 21 metals, its reflectance near 633 nm missed the measured one by 4 percentage points in the median, but by 19 to 28 in copper, TiN and AuAl₂, and in an earlier test by 38 in VN."}, "notes": ["The spectrum is that of independent particles, without local fields or spin–orbit coupling. The free electrons' damping isn't calculated, but taken as 0.1 eV. The transitions between bands are smeared by 0.1 eV, and their lifetimes, which would smooth peaks and dips, are left out.", "A reflectance is a flat surface's at normal incidence, and the colour is that of its mirror reflection in daylight. They and ε are means over polarisations. The film is free-standing and has that mean ε, and the sunlight is AM1.5G. The sphere is far smaller than the wavelength, and a value for a range is a mean over photon energy.", "r²SCAN puts the filled d bands of Ag too high, so any transitions from them begin too low, in a true metal by some tenths of an eV.", "The lowest plasmon is taken as the first energy at which ε₁ rises through zero with an ε₂ under 2, or under 5 if that zero is sharp. The strongest peak of energy loss can lie far higher. Over 8 eV ε₁ often grazes zero, so the plasmon can be many eV wide, and another zero could have counted. Its energy hasn't been tested against measurement."], "values": {"unscreened_plasma_energy_of_free_electrons_eV": 5.61, "least_unscreened_plasma_energy_over_polarisations_eV": 4.67, "polarisation_of_plasmon_and_onset": "across c", "lowest_plasmon_eV": 8.78, "interband_onset_eV": null, "reflectance_percent": {"450 nm": 78, "550 nm": 80, "633 nm": 79, "650 nm": 79}, "permittivity_at_633_nm": {"ε1": -18, "ε2": 12}, "interband_ε2": {"0.5 eV": 64, "0.75 eV": 44, "1 eV": 32, "1.25 eV": 30, "1.5 eV": 21, "2 eV": 11, "3 eV": 3.0, "5 eV": 3.4}, "plasmonic_quality_−ε1/ε2_at_633_nm": 1.5, "colour_CIELAB": {"L*": 91, "a*": -1, "b*": 2, "C*": 2}, "sunlight_absorbed_by_an_opaque_piece_percent": 21, "daylight_through_a_10_nm_film_percent": 34, "width_of_hyperbolic_range_eV": 0.0, "absorption_of_a_small_sphere_in_water_um2_per_um3": {"400 to 700 nm": 20, "700 to 1350 nm": 3.2}, "mean_interband_ε2_from_800_to_2500_nm": 36}, "structure": {"origin_choice": 2, "cell": {"a": 4.597, "c": 10.273}, "sites": [["Sr", "2c", 0.25, 0.25, 0.2498], ["Ag", "2a", 0.75, 0.25, 0], ["Ag", "2c", 0.25, 0.25, 0.6249], ["Zn", "2b", 0.75, 0.25, 0.5], ["Zn", "2c", 0.25, 0.25, 0.8763]], "relaxed_in": "r²SCAN", "starting_structure": "a calculated one from the Alexandria database"}, "ground_state": {"method": "r²SCAN", "program": "dft", "energy_above_hull_meV_per_atom": 41, "magnetic_order": "none"}, "notes_on_the_results": {"notes": ["The free electrons' plasma energy is 5.61 eV (6.0 across c and 4.7 along c). The plasmon is given for light polarised across c, where the crystal conducts best. That polarisation's ε₁ first rises through zero at 4.50 eV, but with an ε₂ of 2.3 that is too damped to count as a plasmon. With such a loss a zero counts only if its width is under a fifth of its energy, and this one's width is 1.71 eV. The lowest zero that is sharp, or has little loss, is the plasmon at 8.78 eV.", "Up to 8 eV, the mean ε₂ of the transitions between bands has a local peak of 4.2 at 5.3 eV. For light polarised across c, the ε₂ of the transitions between bands is already over 1 at 0.3 eV, the lowest energy that is looked at, so no onset is given. A clear window, in which it stays under 1 just above the plasmon, is looked for only where the plasmon lies under 5 eV.", "Between 0.5 and 5 eV, a small sphere of it in water absorbs with its most prominent peak at 3.59 eV, where its cross-section for each volume is 197 μm² per μm³ and ε is −3.4 + 1.9i for the polarisation that absorbs most. The sphere's plasmon needs ε₁ near −3.5 and a small ε₂.", "From 4.51 eV to 4.73 eV, ε₁ is negative for one polarisation and positive for another, and that is the widest of several such stretches. But to count as hyperbolic it has to be larger in size than ε₂ in both, and no such range is 0.05 eV wide. Within that stretch it comes nearest at 4.64 eV, where ε is 0.35 + 2.5i across c and −0.34 + 2.4i along c."]}, "run_times": {"this_property": ["r²SCAN single point with independent-particle optics (10 atoms, 294 k-points, 147-point k-mesh for the optics, 148 bands, k·p interpolation between the k-points): 2.3 min on 4 vCPUs (Intel Xeon)."]}}